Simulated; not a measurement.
{"formula": "Ti2MnIr2CuGa2", "space_group": "P-4m2", "property": "plasma frequency and Fermi velocity", "method": {"name": "r²SCAN", "program": "The DFT code and BoltzTraP2 26.3.1", "known_error": "In our tests on 28 metals, its plasma frequencies missed the measured ones by 13% in the median and were mostly too high, most of all in the magnets Fe and FeSn, at 1.7 and 2.6 times the measured."}, "notes": ["BoltzTraP2 interpolated the bands from 168 irreducible k-points. The sums over the Fermi surface are at 300 K, without spin–orbit coupling. The plasma frequency is Drude's, unscreened. All electrons are taken to have one mean free path λ, which isn't calculated. Correlations that make electrons heavier are left out.", "These are the figures of the magnetic order that is given, and can change much with that order.", "The remaining notes are on the crystal's structure and ground state.", "r²SCAN can give a metal moments that are too large, or that the real one lacks, and can choose the wrong order."], "caution": "Some of these results are doubtful; see the notes after them.", "structure": {"cell": {"a": 4.097, "c": 6.716}, "sites": [["Ti", "2g", 0, 0.5, 0.2572], ["Mn", "1a", 0, 0, 0], ["Ir", "1b", 0.5, 0.5, 0], ["Ir", "1d", 0, 0, 0.5], ["Cu", "1c", 0.5, 0.5, 0.5], ["Ga", "2g", 0, 0.5, 0.7455]], "relaxed_in": "r²SCAN", "starting_structure": "a calculated one from the Open Quantum Materials Database"}, "values": {"plasma_frequency_eV": 1.43, "rms_fermi_velocity_1e5_m_per_s": 1.98, "resistivity_times_mean_free_path_1e-16_ohm_m2": 50.4, "lowest_plasma_frequency_eV": 1.3, "highest_plasma_frequency_eV": 1.49, "resistivity_times_mean_free_path_along_best_axis_1e-16_ohm_m2": 46.2, "resistivity_times_mean_free_path_along_worst_axis_1e-16_ohm_m2": 61.6}, "ground_state": {"method": "r²SCAN", "program": "dft", "energy_above_hull_meV_per_atom": 54, "magnetic_order": "antiferromagnetic"}, "notes_on_the_results": {"notes": ["The plasma frequency is 1.49 eV in the ab plane and 1.30 along c, with a root mean square of 1.43. On their own k-mesh, these sums have 0.28 states per eV and atom at the Fermi level.", "The resistivity times λ is 46.2 × 10⁻¹⁶ Ω m² in the ab plane and 61.6 along c, with a harmonic mean of 50.4.", "In this method it has few carriers, whose number rests on a slight overlap of the bands, so these figures are only rough."]}, "run_times": {"this_property": ["r²SCAN single point with band energies, 3 runs (16 atoms, 360 k-points, spin-polarised): from 64 s (bands at 168 k-points) to 2.2 min (bands at 320 k-points) on 16 vCPUs (AMD EPYC), summing to 4.4 min.", "BoltzTraP2, band interpolation and Boltzmann transport, 2 runs (16 atoms, 16 bands): 6 s (69 irreducible k-points) and 7 s (168 irreducible k-points) on 4 vCPUs (AMD EPYC).", "Together these used 72 vCPU-minutes."]}}